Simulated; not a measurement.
{"formula": "Y3CoAu", "space_group": "C2/m", "property": "a calculation that gave no result", "of": {"calculation": "a Mössbauer calculation", "settings": {"element": "Au"}}, "method": {"name": "a Mössbauer calculation, for the crystal as relaxed in r²SCAN", "program": "dft"}, "notes": ["The remaining notes are on the crystal's structure and ground state.", "r²SCAN puts the magnetic metals Cr, Fe and Co too low in energy beside many of their compounds, so one that has been made can seem unstable, most of all where that element is among its competing phases.", "r²SCAN can give a metal moments that are too large, or that the real one lacks, and can choose the wrong order."], "caution": "The crystal's structure or ground state is in some doubt; see the notes after the results.", "structure": {"cell": {"a": 10.069, "b": 6.351, "c": 8.438, "beta": 116.17}, "sites": [["Y", "4i", 0.0193, 0, 0.2215], ["Y", "4i", 0.2909, 0, 0.665], ["Y", "4i", 0.3199, 0, 0.1433], ["Co", "4g", 0, 0.3215, 0], ["Au", "4h", 0, 0.2741, 0.5]], "relaxed_in": "r²SCAN", "starting_structure": "a calculated one from the Alexandria database"}, "ground_state": {"method": "r²SCAN", "program": "dft", "energy_above_hull_meV_per_atom": 127, "magnetic_order": "antiferromagnetic", "kind_of_order_is_decided_in_this_method": false}, "notes_on_the_results": {"notes": ["The electrons settled in another state when they were calculated again.", "The remaining notes are on the crystal's structure and ground state.", "The magnetic order is undecided, since the lowest states are too close to rank with confidence."]}, "run_times": {"this_calculation": ["r²SCAN single point with electric field gradients, 3 runs (20 atoms, 400 k-points, spin-polarised, 800 eV cutoff): 26 to 33 min each on 16 vCPUs (AMD EPYC), summing to 87 min."]}}